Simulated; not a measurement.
{"formula": "RbMnP3O9", "space_group": "Pnma", "property": "relaxed structure and formation energy", "method": {"name": "r²SCAN+U (U = 1.7 eV on Mn)", "program": "dft", "known_error": "On oxides and halides with a U in our tests, it missed measured formation enthalpies by 0.03 eV per atom and volumes by 1% on average. Its competing phases and elements may have used any of our builds. Put on one zero, their energies agreed within 0.13 meV per atom in nine of ten, but about one magnetic run in fifty ended in another state."}, "notes": ["A learned potential took the relaxation's first steps, and DFT finished it. No distortion of lower symmetry was looked for, except any that an order of spins or orbitals brings, so the crystal may be unstable against one.", "The hull is built from a list of measured and predicted phases of these elements, in the same method. Most of those were relaxed by a learned potential and then loosely by DFT, which in a few left the potential's cell as it was.", "The energies of the metals with a U, and of O₂, F₂ and Cl₂, each have a shift that is fitted to measured formation enthalpies.", "A label such as P1 counts that element's sites, in the structure's order.", "The formation energy is relative to bcc Rb, Mn's fitted energy, black P (measured enthalpies usually start from red P or else from white P, which lies higher) and O₂'s fitted energy.", "In our tests on oxides of divalent Mn or Ni, the gap in r²SCAN with a U was mostly too narrow, by up to 1.8 eV.", "r²SCAN+U can choose the wrong magnetic order, or give one to a crystal that really has none."], "caution": "Some of these results are doubtful; see the notes after them.", "structure": {"cell": {"a": 9.477, "b": 7.371, "c": 12.204}, "sites": [["Rb", "4c", 0.0973, 0.25, 0.085], ["Mn", "4c", 0.4856, 0.25, 0.7161], ["P", "4c", 0.202, 0.25, 0.5446], ["P", "8d", 0.2464, 0.0472, 0.3488], ["O", "4c", 0.0974, 0.25, 0.6337], ["O", "4c", 0.2913, 0.25, 0.312], ["O", "4c", 0.3568, 0.25, 0.5672], ["O", "8d", 0.1199, 0.0531, 0.8698], ["O", "8d", 0.1427, 0.5224, 0.2682], ["O", "8d", 0.1673, 0.0817, 0.4636]], "relaxed_in": "r²SCAN+U (U = 1.7 eV on Mn)", "before_relaxation": {"source": "a calculated one from the Materials Cloud three-dimensional crystals database, as copied in the data set Massive Atomic Diversity", "space_group": "Pnma", "cell": {"a": 9.43, "b": 7.363, "c": 12.134}, "sites": [["Rb", "4c", 0.0947, 0.25, 0.0851], ["Mn", "4c", 0.4855, 0.25, 0.7148], ["P", "4c", 0.2005, 0.25, 0.5455], ["P", "8d", 0.2453, 0.0459, 0.3484], ["O", "4c", 0.0953, 0.25, 0.6366], ["O", "4c", 0.2917, 0.25, 0.311], ["O", "4c", 0.3578, 0.25, 0.5672], ["O", "8d", 0.1193, 0.0553, 0.8705], ["O", "8d", 0.1408, 0.524, 0.2659], ["O", "8d", 0.1638, 0.0802, 0.4641]]}}, "values": {"formation_energy_eV_per_atom": -2.479, "energy_above_hull_meV_per_atom": 0, "band_gap_eV": 4.42, "gap_is_direct": false, "least_direct_gap_eV": 4.44, "density_g_per_cm3": 2.94, "volume_Å3_per_atom": 15.22, "magnetic_order": "antiferromagnetic", "kind_of_order_is_decided_in_this_method": false, "net_moment_μB_per_formula_unit": 0.0, "dimensions_of_bonding": 3, "is_polar": false, "nearest_neighbours_Å": {"P–O": 1.47, "Mn–O": 2.12, "Rb–O": 2.94}, "neighbours": {"Rb": "13 O at 2.94 to 3.72 Å [2 more O at 4.30 Å]", "Mn": "6 O at 2.12 to 2.20 Å [MnO₆ octahedron, angles 83 to 101°]", "P1 and P2": "4 O at 1.47 to 1.62 Å", "O1": "1 P at 1.47 Å and 1 Mn at 2.12 Å (P–O–Mn 168°)", "O2": "2 P at 1.62 Å (135° apart) and 2 Rb at 3.16 and 3.33 Å", "O3 and O5": "1 P at 1.48 to 1.49 Å, 1 Mn at 2.17 to 2.19 Å (P–O–Mn 135 to 147°) and 1 Rb at 2.94 to 3.04 Å", "O4": "1 P at 1.49 Å, 1 Mn at 2.20 Å (P–O–Mn 138°) and 2 Rb at 3.01 and 3.09 Å", "O6": "2 P at 1.61 and 1.62 Å (124° apart) and 1 Rb at 3.63 Å"}, "shortest_distances_of_other_pairs_Å": {"Rb–P": 3.73, "Rb–Mn": 3.82}, "lowest_mixture_of_other_formulas": [{"formula": "Rb2MnP4O12", "space_group": "P2_1/c", "share_of_atoms": 0.679, "formation_energy_eV_per_atom": -2.498, "structure_is_from": "the Materials Project"}, {"formula": "MnP2O6", "space_group": "C2/c", "share_of_atoms": 0.321, "formation_energy_eV_per_atom": -2.427}], "energy_above_that_mixture_meV_per_atom": -4}, "notes_on_the_results": {"notes": ["The lowest orders that were compared lie within 1 meV per magnetic atom of each other, so in this method the crystal would order only below about 10 K, if at all, unless other pairs of spins couple more strongly.", "Through its 6 O, Mn shares corners with 6 P. Through its 4 O, each P shares corners with 2 Mn and 2 P (P–O–P 124 to 135°). That count leaves out Rb.", "Another structure of this formula, one from OQMD in space group R3, lies 1 meV per atom below the crystal, which counts as a tie, and its volume is about 7% larger.", "The magnetic order is undecided, since the lowest states are too close to rank with confidence.", "The gap depends on the order: in r²SCAN+U and on the same k-points, another state, with a net moment of 2.5 μB per formula unit, has a gap that is 0.08 eV narrower.", "Occupations of the d shells' natural orbitals, out of 1 for each spin, with U = 1.7 eV on Mn: Mn, majority 1.00 × 3, 0.99 × 2 and minority 0.07 × 2, 0.02 × 3.", "The band gap is indirect, from the zone-boundary point k = (0, 0, 0.5) to Γ. At their nearest, the two edges' k-points lie 0.26 Å⁻¹ apart. The least direct gap lies at Γ. Here k is in the reciprocal axes of the conventional cell."]}, "run_times": {"relaxation_and_ground_state": ["The learned potential PET-OMat, first guess at the structure, which DFT may not use (56 atoms): 18 s on 4 vCPUs (AMD EPYC).", "r²SCAN+U single point, 16 runs (spin-polarised): from 12 s (56 atoms, 12 k-points, light settings) to 62 s (56 atoms, 54 k-points) on 16 vCPUs (AMD EPYC), summing to 6.9 min.", "r²SCAN+U relaxation (56 atoms, 12 k-points, spin-polarised, 6 steps): 37 s on 16 vCPUs (AMD EPYC).", "r²SCAN+U single point with band energies, 2 runs (56 atoms, 54 k-points, spin-polarised): 69 s (bands at 20 k-points) and 2.2 min (bands at 59 k-points) on 16 vCPUs (AMD EPYC).", "Together these used 2.9 vCPU-hours."]}}